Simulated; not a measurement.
{"material": "amorphous SiO₂/largely crystalline HfO₂ with an oxide layer of 75% Lu and 25% W", "family": "dipole layers between amorphous silica and largely crystalline hafnia", "design": {"dopant": "W", "codopant": "Lu", "share": 75}, "added_cations_1e14_per_cm2": {"Lu": 5.44, "W": 1.81}, "method": "Learned potentials made this structure. NEP89 quenched the two films, and PET-MAD relaxed them, and then, with every mass set to 25 u, melted the middle of the stack at 5000 K, held it at 3200 K for 4.5 ps, cooled it to 1400 K in 9 ps and then to 100 K, and relaxed it. r²SCAN at 500 eV (PAW, Γ point, dipole correction) then relaxed it for up to 12 steps, towards 0.12 eV/Å. Atoms tagged 0 stayed where the potentials put them, and those tagged 2 moved as one body. The undoped stacks' and crystalline oxides' values were calculated beforehand in the DFT code, with the same PAW files. A threshold shift is the vacuum step of a blank, which is the same stack with a layer of HfO₂, less this stack's.", "check_against_measurements": "This method missed its check: for six elements, differences between mean shifts were 0.32 V off, where 0.25 was allowed and predicting no change gives 0.44. That supports a large change's direction, and not its size. The other quantities are unchecked. No measured shift was compared for Lu. No measured shift was compared for W.", "limits": "There is no silicon channel, gate metal or fixed charge, and the layer was put at the interface by hand. The potentials have no explicit long-range electrostatics. PET-MAD's energies favour large dipoles more than r²SCAN's do, so it probably exaggerates differences between layers. The slab's free faces can set its gap. The melt's height is fixed by an assumed volume for each oxide, which the added thickness mostly repeats.", "note": "This is one small glass. Its step scatters from glass to glass by 0.6 to 1.2 V, depending on the layer, so only the mean of many is a prediction. A state's shares are as the DFT code divides it among the atoms, and another division would give other shares.", "zero_of_the_shifts": "The blank only adds HfO₂ to HfO₂, which should shift nothing, yet its vacuum step lies 0.26 ± 0.05 V from that of the stack with no layer, for an unknown cause. So the zero of these shifts is unsure by about that much, and those from the blank were mostly more negative than the measured ones. This layer's mean shift is negative from the blank and positive from the stack with no layer, so the calculation doesn't show which way it moves a threshold.", "threshold_shift_of_all_cells_V": {"mean": -0.104, "standard_error": 0.07, "cells": 127, "mean_from_the_stack_with_no_layer": 0.164}, "r2SCAN": {"vacuum_step_hafnia_less_silica_eV": -1.202, "slab_gap_eV": 3.062, "highest_filled_state_shares": {"Si": 0.0, "O": 0.88, "Hf": 0.0, "Lu": 0.11, "W": 0.0}, "lowest_empty_state_shares": {"Si": 0.0, "O": 0.37, "Hf": 0.05, "Lu": 0.02, "W": 0.56}, "threshold_shift_V": -0.819, "largest_force_left_eV_per_angstrom": 0.117, "dopants": {"Lu": {"effective_coordination_number": 4.78, "oxygen_bond_angstrom": 2.194, "share_of_its_oxygens_on_Si": 0.67, "share_of_its_oxygens_on_Hf": 0.21}, "W": {"effective_coordination_number": 4.75, "oxygen_bond_angstrom": 1.848, "share_of_its_oxygens_on_Si": 0.1, "share_of_its_oxygens_on_Hf": 0.7}}, "Si_O_Si_bridges": 40, "oxygens_on_one_Si": 16, "O_O_bonds": 0}, "structure_from_the_learned_potentials": {"cell_angstrom": [10.5, 10.5, 29.0], "elements": "Si O O Si O O Si O O O O O O O O O O O Si Si O Si O O O O Si Si O O Si O O Si Si O Si O Si Si O O O O Si Si O O O O O O O Si Si O O O Si Si Si O O Si O O O Si O O O Si O Hf Hf O Hf O O O Hf O O Hf O O O O O O Hf Hf Hf O O O O Hf O Hf Hf O O Hf Hf O O Hf O Hf Hf O Hf O Hf O Hf O O O O O Hf O O Hf O O O Hf O O O O O O O O O O O Hf O Hf Lu O O O O O Lu O O O Lu O O O O O Lu Lu W W O Lu O", "tags": "11011001011100100110111101100100010001010000011110010010001101101000101011122212211221222112121122221112122112222112111122112212112121122122111211111111111111111111111", "positions_angstrom": [[5.178, 9.022, 10.641], [3.575, 6.615, 9.546], [6.627, 9.704, 5.156], [10.39, 3.818, 13.98], [6.353, 4.055, 13.188], [6.718, 4.893, 7.35], [4.509, 2.993, 8.063], [5.877, 2.917, 8.912], [7.6, 8.615, 7.448], [1.114, 3.368, 12.929], [4.698, 5.448, 11.719], [7.655, 10.338, 9.669], [5.556, 5.339, 5.013], [1.045, 4.351, 5.674], [4.076, 9.824, 9.675], [8.348, 3.036, 8.013], [1.243, 9.675, 5.287], [7.541, 4.699, 9.912], [0.812, 6.386, 10.807], [0.204, 8.68, 6.063], [4.094, 8.068, 11.454], [7.422, 2.898, 13.698], [2.576, 1.11, 12.115], [1.108, 7.743, 9.963], [4.457, 6.346, 7.132], [10.128, 5.367, 14.057], [3.67, 6.522, 11.142], [7.862, 9.688, 6.233], [9.864, 2.401, 5.976], [0.53, 5.085, 9.858], [4.021, 10.445, 8.173], [7.293, 3.114, 5.565], [2.915, 6.08, 5.04], [0.789, 3.43, 9.614], [3.371, 5.82, 8.195], [4.822, 3.277, 6.484], [7.117, 3.914, 8.594], [1.814, 0.373, 15.111], [1.555, 5.878, 5.929], [4.789, 4.496, 13.039], [3.652, 4.265, 8.612], [3.831, 10.454, 5.052], [1.917, 5.953, 7.51], [3.85, 1.557, 8.262], [6.113, 4.17, 6.011], [2.327, 2.708, 12.067], [6.279, 8.187, 9.798], [2.012, 9.404, 18.046], [8.938, 3.298, 13.118], [1.891, 1.73, 5.905], [5.171, 9.845, 7.191], [2.133, 3.122, 10.508], [8.015, 0.734, 6.721], [0.844, 2.901, 6.41], [2.225, 9.427, 14.48], [9.223, 9.119, 5.555], [2.683, 10.059, 7.337], [0.941, 3.118, 8.023], [0.038, 8.836, 9.279], [7.632, 8.861, 9.068], [2.395, 0.167, 5.85], [2.175, 6.243, 11.708], [9.061, 8.176, 9.512], [8.362, 2.306, 6.542], [0.439, 10.094, 10.201], [4.749, 7.971, 5.133], [0.517, 7.113, 5.672], [4.431, 6.442, 5.518], [10.001, 6.467, 11.712], [0.293, 8.938, 7.67], [10.01, 2.858, 10.366], [5.069, 9.499, 5.592], [8.431, 5.825, 17.132], [6.107, 1.958, 19.823], [1.171, 2.228, 19.778], [3.66, 9.072, 22.168], [4.778, 7.324, 22.457], [6.143, 0.321, 23.929], [4.941, 9.346, 18.137], [3.659, 5.577, 22.168], [4.775, 0.323, 22.454], [8.047, 8.232, 15.62], [2.843, 5.895, 16.682], [7.441, 9.066, 23.557], [3.66, 2.075, 22.166], [9.933, 0.186, 16.877], [8.911, 5.57, 22.168], [6.187, 2.067, 21.97], [8.585, 0.317, 23.979], [7.402, 0.294, 19.834], [9.154, 4.284, 18.545], [2.192, 9.071, 23.561], [5.952, 5.528, 19.816], [3.336, 3.824, 23.98], [5.292, 0.604, 15.305], [5.212, 3.744, 20.326], [8.585, 3.815, 23.978], [4.775, 3.825, 22.454], [8.59, 7.318, 23.985], [7.438, 2.066, 23.555], [3.446, 0.248, 18.635], [7.569, 2.631, 18.467], [2.24, 3.847, 19.889], [2.19, 2.073, 23.556], [1.596, 7.534, 17.176], [0.894, 3.823, 23.93], [8.912, 9.066, 22.168], [0.87, 9.033, 19.808], [0.267, 5.446, 18.194], [10.029, 7.318, 22.46], [10.025, 3.818, 22.455], [0.941, 9.062, 21.977], [7.44, 5.567, 23.557], [10.13, 0.226, 19.989], [8.799, 0.826, 18.382], [3.342, 7.325, 23.987], [0.804, 1.452, 16.422], [10.432, 7.302, 20.467], [10.157, 3.848, 20.307], [7.817, 5.221, 19.616], [6.188, 9.064, 21.973], [6.148, 7.318, 23.931], [6.183, 9.123, 19.709], [4.899, 0.26, 20.309], [6.144, 3.821, 23.929], [2.19, 5.573, 23.56], [7.472, 8.302, 18.205], [0.937, 2.067, 21.972], [10.195, 8.287, 18.193], [6.117, 1.985, 16.504], [6.188, 5.568, 21.972], [5.396, 7.1, 15.848], [0.938, 5.567, 21.975], [2.17, 7.216, 19.199], [2.207, 0.388, 20.173], [3.336, 0.324, 23.979], [8.91, 2.066, 22.165], [10.18, 2.422, 18.206], [0.898, 7.318, 23.936], [0.894, 0.323, 23.93], [4.934, 1.718, 18.206], [1.238, 5.609, 19.911], [5.304, 7.378, 20.316], [10.026, 0.317, 22.455], [2.035, 9.616, 11.553], [5.094, 3.774, 16.18], [4.222, 5.273, 14.303], [8.605, 8.99, 12.811], [3.493, 9.629, 13.486], [0.106, 2.952, 15.31], [7.92, 0.024, 11.748], [10.424, 7.396, 15.931], [7.508, 2.773, 15.278], [7.255, 0.38, 17.083], [9.817, 7.588, 13.715], [6.916, 1.554, 12.952], [2.526, 8.363, 15.632], [2.158, 1.7, 17.916], [3.855, 3.137, 12.699], [5.209, 5.602, 17.979], [6.135, 9.166, 16.333], [4.696, 0.819, 13.232], [8.873, 7.537, 17.065], [4.551, 5.564, 16.253], [5.728, 10.057, 11.741], [9.07, 4.516, 11.206], [1.088, 8.882, 13.37]]}, "structure_after_r2SCAN": {"cell_angstrom": [10.5, 10.5, 29.0], "elements": "Si O O Si O O Si O O O O O O O O O O O Si Si O Si O O O O Si Si O O Si O O Si Si O Si O Si Si O O O O Si Si O O O O O O O Si Si O O O Si Si Si O O Si O O O Si O O O Si O Hf Hf O Hf O O O Hf O O Hf O O O O O O Hf Hf Hf O O O O Hf O Hf Hf O O Hf Hf O O Hf O Hf Hf O Hf O Hf O Hf O O O O O Hf O O Hf O O O Hf O O O O O O O O O O O Hf O Hf Lu O O O O O Lu O O O Lu O O O O O Lu Lu W W O Lu O", "tags": "11011001011100100110111101100100010001010000011110010010001101101000101011122212211221222112121122221112122112222112111122112212112121122122111211111111111111111111111", "positions_angstrom": [[5.164, 8.949, 10.608], [3.547, 6.645, 9.525], [6.627, 9.704, 5.156], [10.231, 3.582, 13.82], [6.322, 3.997, 13.113], [6.718, 4.893, 7.35], [4.509, 2.993, 8.063], [5.877, 2.915, 8.91], [7.6, 8.615, 7.448], [1.062, 3.169, 12.91], [4.662, 5.309, 11.577], [7.62, 10.336, 9.632], [5.556, 5.339, 5.013], [1.045, 4.351, 5.674], [4.05, 9.751, 9.648], [8.348, 3.036, 8.013], [1.243, 9.675, 5.287], [7.536, 4.694, 9.918], [0.819, 6.407, 10.73], [0.204, 8.68, 6.063], [4.154, 7.97, 11.465], [7.292, 2.767, 13.665], [2.524, 1.019, 11.994], [1.125, 7.787, 9.922], [4.457, 6.346, 7.132], [9.809, 5.105, 13.61], [3.665, 6.462, 11.11], [7.862, 9.688, 6.233], [9.864, 2.401, 5.976], [0.564, 5.115, 9.788], [4.021, 10.445, 8.173], [7.293, 3.114, 5.565], [2.915, 6.08, 5.04], [0.747, 3.461, 9.598], [3.371, 5.82, 8.195], [4.822, 3.277, 6.484], [7.117, 3.914, 8.594], [1.589, 0.238, 14.986], [1.555, 5.878, 5.929], [4.744, 4.388, 12.917], [3.652, 4.265, 8.612], [3.831, 10.454, 5.052], [1.917, 5.953, 7.51], [3.85, 1.557, 8.262], [6.113, 4.17, 6.011], [2.279, 2.609, 11.994], [6.283, 8.146, 9.764], [1.734, 9.171, 17.889], [8.831, 2.913, 13.021], [1.891, 1.73, 5.905], [5.171, 9.845, 7.191], [2.095, 3.116, 10.473], [8.015, 0.734, 6.721], [0.844, 2.901, 6.41], [2.031, 9.305, 14.351], [9.223, 9.119, 5.555], [2.683, 10.059, 7.337], [0.941, 3.118, 8.023], [0.007, 8.852, 9.26], [7.621, 8.85, 9.06], [2.395, 0.167, 5.85], [2.155, 6.231, 11.667], [9.049, 8.173, 9.494], [8.362, 2.306, 6.542], [0.382, 10.12, 10.166], [4.749, 7.971, 5.133], [0.517, 7.113, 5.672], [4.431, 6.442, 5.518], [9.979, 6.556, 11.571], [0.293, 8.938, 7.67], [9.965, 2.937, 10.378], [5.069, 9.499, 5.592], [8.086, 5.613, 16.895], [5.792, 1.736, 19.643], [0.843, 2.01, 19.608], [3.33, 8.848, 21.974], [4.447, 7.1, 22.263], [5.812, 0.097, 23.736], [4.665, 9.166, 17.936], [3.328, 5.353, 21.975], [4.445, 0.098, 22.26], [7.746, 8.069, 15.45], [2.548, 5.686, 16.445], [7.111, 8.842, 23.364], [3.33, 1.85, 21.973], [9.663, -0.008, 16.673], [8.58, 5.346, 21.975], [5.856, 1.842, 21.777], [8.255, 0.092, 23.786], [7.084, 0.076, 19.62], [8.822, 4.07, 18.315], [1.862, 8.847, 23.368], [5.643, 5.308, 19.639], [3.006, 3.6, 23.787], [5.026, 0.47, 15.192], [4.907, 3.522, 20.142], [8.255, 3.591, 23.785], [4.445, 3.601, 22.261], [8.26, 7.094, 23.792], [7.107, 1.842, 23.362], [3.137, 0.038, 18.466], [7.234, 2.412, 18.258], [1.895, 3.629, 19.72], [1.859, 1.849, 23.363], [1.295, 7.313, 16.975], [0.563, 3.599, 23.737], [8.582, 8.842, 21.974], [0.555, 8.808, 19.613], [-0.069, 5.231, 17.979], [9.699, 7.094, 22.266], [9.695, 3.594, 22.262], [0.61, 8.837, 21.784], [7.11, 5.343, 23.364], [9.813, 0.0, 19.799], [8.503, 0.596, 18.176], [3.011, 7.101, 23.794], [0.527, 1.286, 16.28], [10.102, 7.085, 20.266], [9.807, 3.638, 20.101], [7.505, 5.022, 19.394], [5.858, 8.84, 21.78], [5.818, 7.094, 23.737], [5.873, 8.9, 19.517], [4.583, 0.039, 20.122], [5.813, 3.597, 23.735], [1.859, 5.349, 23.367], [7.204, 8.069, 18.059], [0.606, 1.842, 21.779], [9.899, 8.082, 17.971], [5.862, 1.856, 16.384], [5.857, 5.344, 21.779], [5.12, 6.932, 15.786], [0.608, 5.343, 21.781], [1.841, 6.966, 18.992], [1.897, 0.168, 20.004], [3.006, 0.1, 23.786], [8.579, 1.841, 21.971], [9.861, 2.203, 18.019], [0.568, 7.093, 23.742], [0.564, 0.099, 23.736], [4.635, 1.516, 18.024], [0.877, 5.385, 19.714], [4.98, 7.158, 20.114], [9.696, 0.093, 22.262], [1.989, 9.516, 11.445], [4.809, 3.574, 15.925], [4.1, 5.206, 14.114], [8.461, 8.962, 12.703], [3.328, 9.509, 13.403], [-0.079, 2.88, 15.235], [7.863, 0.073, 11.706], [10.128, 7.142, 15.726], [7.349, 2.674, 15.249], [6.982, 0.175, 16.88], [9.653, 7.522, 13.543], [6.688, 1.457, 12.951], [2.249, 8.196, 15.475], [1.858, 1.498, 17.771], [3.812, 3.023, 12.62], [4.891, 5.303, 17.809], [5.826, 9.031, 16.12], [4.553, 0.721, 13.126], [8.551, 7.325, 16.873], [4.278, 5.38, 16.08], [5.689, 10.006, 11.688], [9.02, 4.56, 11.306], [0.918, 8.798, 13.212]]}, "run_times": ["melt and quench of 2 cells with the learned potential PET-MAD, 64 runs (167 atoms): 3,317 to 6,830 s each on 4 vCPUs (AMD EPYC).", "r²SCAN relaxation, 128 runs (167 atoms): 148 to 882 s each on 16 vCPUs (AMD EPYC, Intel Xeon).", "HSE06 single point, 4 runs (167 atoms): 535 to 853 s each on 16 vCPUs (AMD EPYC, Intel Xeon)."]}